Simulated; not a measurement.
{"formula": "BaMg3", "space_group": "Cmcm", "property": "optical response and colour of a metal", "method": {"name": "r²SCAN", "program": "dft", "known_error": "In our tests on 21 metals, its reflectance near 633 nm missed the measured one by 4 percentage points in the median, but by 19 to 28 in copper, TiN and AuAl₂, and in an earlier test by 38 in VN."}, "notes": ["The spectrum is that of independent particles, without local fields or spin–orbit coupling. The free electrons' damping isn't calculated, but taken as 0.1 eV. The transitions between bands are smeared by 0.1 eV, and their lifetimes, which would smooth peaks and dips, are left out.", "A reflectance is a flat surface's at normal incidence, and the colour is that of its mirror reflection in daylight. They and ε are means over polarisations. The film is free-standing and has that mean ε, and the sunlight is AM1.5G. The sphere is far smaller than the wavelength, and a value for a range is a mean over photon energy.", "The lowest plasmon is taken as the first energy at which ε₁ rises through zero with an ε₂ under 2, or under 5 if that zero is sharp. The strongest peak of energy loss can lie far higher. Over 8 eV ε₁ often grazes zero, so the plasmon can be many eV wide, and another zero could have counted. Its energy hasn't been tested against measurement."], "caution": "The crystal's structure or ground state is in some doubt; see the notes after the results.", "structure": {"cell": {"a": 5.299, "b": 11.762, "c": 8.357}, "sites": [["Ba", "4c", 0, 0.0749, 0.25], ["Mg", "4c", 0, 0.7809, 0.25], ["Mg", "8f", 0, 0.3628, 0.0635]], "relaxed_in": "r²SCAN", "starting_structure": "a calculated one from the Alexandria database"}, "values": {"unscreened_plasma_energy_of_free_electrons_eV": 3.32, "least_unscreened_plasma_energy_over_polarisations_eV": 3.05, "polarisation_of_plasmon_and_onset": "along c", "lowest_plasmon_eV": 9.04, "interband_onset_eV": null, "reflectance_percent": {"450 nm": 75, "550 nm": 72, "633 nm": 71, "650 nm": 70}, "permittivity_at_633_nm": {"ε1": -15, "ε2": 18}, "interband_ε2": {"0.5 eV": 74, "0.75 eV": 56, "1 eV": 33, "1.25 eV": 34, "1.5 eV": 28, "2 eV": 16, "3 eV": 4.1, "5 eV": 1.7}, "plasmonic_quality_−ε1/ε2_at_633_nm": 0.82, "colour_CIELAB": {"L*": 88, "a*": -1, "b*": -2, "C*": 2}, "sunlight_absorbed_by_an_opaque_piece_percent": 30, "daylight_through_a_10_nm_film_percent": 28, "width_of_hyperbolic_range_eV": 0.0, "absorption_of_a_small_sphere_in_water_um2_per_um3": {"400 to 700 nm": 20, "700 to 1350 nm": 4.8}, "mean_interband_ε2_from_800_to_2500_nm": 43}, "ground_state": {"method": "r²SCAN", "program": "dft", "energy_above_hull_meV_per_atom": 71, "magnetic_order": "none"}, "notes_on_the_results": {"notes": ["The free electrons' plasma energy is 3.32 eV (3.3 along a, 3.1 along b and 3.6 along c). The plasmon is given for light polarised along c, where the crystal conducts best. That polarisation's ε₁ first rises through zero at 1.13 eV, but with an ε₂ of 25 that is too damped to count as a plasmon. The lowest zero that is sharp, or has little loss, is the plasmon at 9.04 eV.", "For light polarised along c, the ε₂ of the transitions between bands is already over 1 at 0.3 eV, the lowest energy that is looked at, so no onset is given. A clear window, in which it stays under 1 just above the plasmon, is looked for only where the plasmon lies under 5 eV.", "At 633 nm, by axis, ε is −8.6 + 16i along a, −17 + 14i along b and −18 + 23i along c. Depending on the polarisation, it reflects 63% along a, 76% along b and 73% along c, a contrast of 13 points.", "Between 0.5 and 5 eV, a small sphere of it in water absorbs with its most prominent peak at 4.95 eV, where its cross-section for each volume is 228 μm² per μm³ and ε is −2.9 + 1.6i for the polarisation that absorbs most. The sphere's plasmon needs ε₁ near −3.5 and a small ε₂.", "From 0.41 eV to 0.78 eV, ε₁ is negative for one polarisation and positive for another, and that is the widest of several such stretches. But to count as hyperbolic it has to be larger in size than ε₂ in both, and no such range is 0.05 eV wide. Within that stretch it comes nearest at 0.56 eV, where ε is −27 + 85i along a, 16 + 71i along b and −35 + 75i along c.", "The remaining notes are on the crystal's structure and ground state.", "Learned potentials relaxed some other structures of this formula and put them higher, and DFT didn't calculate them, so one may still be lower."]}, "run_times": {"this_property": ["r²SCAN single point with independent-particle optics (8 atoms, 240 k-points, 120-point k-mesh for the optics, 122 bands, k·p interpolation between the k-points): 93 s on 4 vCPUs (AMD EPYC)."]}}